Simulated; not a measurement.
{"formula": "VNi2", "space_group": "Immm", "property": "Bader charges", "method": {"name": "r²SCAN, with Bader's analysis of the density", "program": "our DFT code", "known_error": "In our tests on over 100 crystals, our DFT code's and VASP's mean charges of an element differed by 0.01 e in the median, and by about 0.3 e at most, in perchlorates, where our DFT code's match a calculation with all the electrons."}, "notes": ["A Bader charge is not an oxidation state: in a salt it's usually smaller, and in an alloy it also counts how the atoms share the space.", "Our own script averages the atoms' charges, and gives any maximum of the density on a bond between two like atoms of a non-metal or metalloid to those atoms.", "Electrons between the atoms, as in an electride, count as an atom's unless the density has a maximum there."], "values": {"mean_charges_e": {"V": 0.99, "Ni": -0.49}, "mean_basin_volumes_Å3": {"V": 9.5, "Ni": 11.9}}, "structure": {"cell": {"a": 2.501, "b": 3.534, "c": 7.535}, "sites": [["V", "2a", 0, 0, 0], ["Ni", "4i", 0, 0, 0.3318]], "relaxed_in": "r²SCAN", "starting_structure": "a measured one from the Crystallography Open Database"}, "ground_state": {"method": "r²SCAN", "program": "our DFT code", "energy_above_hull_meV_per_atom": 0, "magnetic_order": "none"}, "run_times": {"this_property": ["Our DFT code, r²SCAN single point with Bader charges (3 atoms, 6,561 k-points): 20 s on 4 vCPUs (AMD EPYC)."]}}